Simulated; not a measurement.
{"formula": "C7H13BCl3NTi", "space_group": "P2_1", "property": "relaxed structure and formation energy", "method": {"name": "r²SCAN+rVV10", "program": "dft", "known_error": "On molecular and organic crystals with hydrogen in our tests, none with a Hubbard U, it put 14 formation energies 0.1 eV per atom below their measured enthalpies, and made volumes 5% too small, on average. Its competing phases and elements may have used any of our builds. Put on one zero, their energies agreed within 0.13 meV per atom in nine of ten, but about one magnetic run in fifty ended in another state."}, "notes": ["The hull is built from a list of measured and predicted phases of these elements, in the same method. Most of those were relaxed by a learned potential and then loosely by DFT, which in a few left the potential's cell as it was.", "In our tests the cohesive energies of 22 transition metals missed by 0.4 eV per atom on average, and a compound carries its elements' errors in proportion.", "The formation energy leaves out zero-point energy, which matters with so much hydrogen.", "The cohesive energy is relative to free atoms, and not to free molecules.", "An organic compound can lie far above the hull and still keep, since its bonds change only over high barriers.", "The groups are judged by their atoms' distances, and leave out bonds to metals.", "A label such as H1 counts that element's sites, in the structure's order.", "Our list of phases has no other structure of this formula, so none was compared.", "In a crystal of molecules, the gap in r²SCAN+rVV10 was typically 35 to 45% narrower than by G₀W₀ in our tests."], "caution": "Some of these results are doubtful; see the notes after them.", "values": {"formation_energy_eV_per_atom": -0.449, "energy_above_hull_meV_per_atom": 126, "cohesive_energy_eV_per_atom": 4.46, "band_gap_eV": 2.01, "gap_is_direct": false, "least_direct_gap_eV": 2.03, "density_g_per_cm3": 1.57, "volume_Å3_per_atom": 11.23, "magnetic_order": "none", "covalent_groups_of_non_metals_per_formula_unit": {"C7H13BN": 1}, "dimensions_of_bonding": 0, "is_polar": true, "nearest_neighbours_Å": {"H–C": 1.08, "C–C": 1.4, "N–C": 1.4, "N–B": 1.47, "Ti–Cl": 2.23}, "neighbours": {"N": "2 C at 1.40 and 1.46 Å, 1 B at 1.47 Å and 1 Ti at 2.28 Å", "H1, H2, H3, H4, H5, H6, H7, H8, H9, H10, H11, H12 and H13": "1 C at 1.08 to 1.10 Å", "Ti": "3 Cl (1 at 2.23, 1 at 2.24 and 1 at 2.26 Å), 3 C (1 at 2.26 and 2 at 2.38 Å) and 1 N at 2.28 Å", "B": "1 N at 1.47 Å and 2 C at 1.53 and 1.56 Å", "C1": "3 H at 1.09 Å and 1 N at 1.46 Å", "C2": "1 H at 1.08 Å, 1 N at 1.40 Å, 1 C at 1.40 Å (N–C–C 110°) and 1 Ti at 2.26 Å", "C3": "3 C (1 at 1.40, 1 at 1.42 and 1 at 1.49 Å) and 1 Ti at 2.38 Å", "C4": "3 H (2 at 1.09 and 1 at 1.10 Å) and 1 B at 1.56 Å", "C5 and C7": "3 H at 1.09 Å and 1 C at 1.49 Å", "C6": "2 C at 1.42 and 1.49 Å, 1 B at 1.53 Å and 1 Ti at 2.38 Å", "Cl1, Cl2 and Cl3": "1 Ti at 2.23 to 2.26 Å"}, "shortest_distances_of_other_pairs_Å": {"Ti–B": 2.5}, "lowest_mixture_of_other_formulas": [{"formula": "CH4", "space_group": "I-43m", "share_of_atoms": 0.625, "formation_energy_eV_per_atom": -0.258, "structure_is_from": "the Materials Project"}, {"formula": "TiCl3", "space_group": "R-3", "share_of_atoms": 0.154, "formation_energy_eV_per_atom": -1.986, "structure_is_from": "the Materials Project"}, {"formula": "C", "share_of_atoms": 0.144}, {"formula": "BN", "space_group": "P6_3/mmc", "share_of_atoms": 0.077, "formation_energy_eV_per_atom": -1.409, "structure_is_from": "the Materials Project"}], "energy_above_that_mixture_meV_per_atom": 126}, "structure": {"cell": {"a": 6.549, "b": 12.333, "c": 7.514, "beta": 105.86}, "sites": [["N", "2a", 0.2106, 0.0025, 0.4648], ["H", "2a", -0.0047, -0.0009, 0.1996], ["H", "2a", 0.0762, 0.1304, 0.2877], ["H", "2a", 0.1334, 0.8357, 0.3829], ["H", "2a", 0.2542, 0.0467, 0.2098], ["H", "2a", 0.2847, 0.2304, 0.5421], ["H", "2a", 0.2711, 0.6945, 0.6633], ["H", "2a", 0.3335, 0.4455, 0], ["H", "2a", 0.3531, 0.7484, 0.8906], ["H", "2a", 0.4206, 0.2136, 0.7774], ["H", "2a", 0.4627, 0.2353, 0.2411], ["H", "2a", 0.4468, 0.6911, 0.3933], ["H", "2a", 0.4284, 0.9173, 0.0549], ["H", "2a", 0.5005, 0.0532, 0.0258], ["Ti", "2a", 0.015, 0.968, 0.6674], ["B", "2a", 0.3436, 0.0575, 0.6298], ["C", "2a", 0.1282, 0.0472, 0.2795], ["C", "2a", 0.2076, 0.8906, 0.4942], ["C", "2a", 0.3264, 0.8665, 0.6753], ["C", "2a", 0.4013, 0.1802, 0.6391], ["C", "2a", 0.3721, 0.7549, 0.7512], ["C", "2a", 0.3921, 0.9656, 0.7712], ["C", "2a", 0.4992, 0.4707, 0.0269], ["Cl", "2a", 0.0073, 0.6278, 0.1933], ["Cl", "2a", 0.0421, 0.343, 0.1362], ["Cl", "2a", 0.2796, 0.4663, 0.5698]], "relaxed_in": "r²SCAN+rVV10", "before_relaxation": {"source": "a measured one from the Crystallography Open Database", "space_group": "P2_1", "cell": {"a": 6.624, "b": 12.671, "c": 7.725, "beta": 106.86}, "sites": [["N", "2a", 0.2259, 0, 0.4984], ["H", "2a", 0.0224, 0.0068, 0.2426], ["H", "2a", 0.0815, 0.1207, 0.3326], ["H", "2a", 0.1795, 0.8469, 0.3919], ["H", "2a", 0.2479, 0.0577, 0.2573], ["H", "2a", 0.2736, 0.2146, 0.6705], ["H", "2a", 0.2915, 0.715, 0.612], ["H", "2a", 0.327, 0.4539, 0.0034], ["H", "2a", 0.3944, 0.7304, 0.8251], ["H", "2a", 0.4066, 0.1704, 0.8641], ["H", "2a", 0.4637, 0.244, 0.3095], ["H", "2a", 0.4785, 0.6942, 0.2876], ["H", "2a", 0.4821, 0.8853, 0.0246], ["H", "2a", 0.4845, 0.0106, 0.0514], ["Ti", "2a", 0.0288, 0.9552, 0.6829], ["B", "2a", 0.3452, 0.0513, 0.6611], ["C", "2a", 0.1367, 0.0507, 0.3171], ["C", "2a", 0.223, 0.896, 0.498], ["C", "2a", 0.341, 0.8722, 0.686], ["C", "2a", 0.391, 0.1689, 0.734], ["C", "2a", 0.396, 0.7549, 0.705], ["C", "2a", 0.4009, 0.9667, 0.7811], ["C", "2a", 0.4791, 0.4528, 0.0186], ["Cl", "2a", 0.0111, 0.5948, 0.1501], ["Cl", "2a", 0.0117, 0.3176, 0.154], ["Cl", "2a", 0.2626, 0.4598, 0.5489]]}}, "measured": ["The calculation began from the structure of COD 4086360 (Chen et al., Organometallics, 2016, doi:10.1021/acs.organomet.5b00779)."], "notes_on_the_results": {"notes": ["DFT reaches this structure both by itself and after a learned potential has taken the relaxation's first steps. No distortion of lower symmetry was looked for, except any that an order of spins or orbitals brings, so the crystal may be unstable against one.", "The crystal's relaxation moved far from the starting structure.", "Its volume ends 6% smaller than in the measured structure from which it began. The calculation leaves out thermal and zero-point expansion.", "The strongest bonds, judged by their lengths, form separate TiBC₇NH₁₃Cl₃ groups, and the shortest contact between those is H–H at 2.36 Å. Between atoms other than H it is C–Cl at 3.34 Å.", "The formation energy is relative to N₂ molecules, H₂ molecules, ω-Ti (lower in r²SCAN+rVV10 than its usual form), α-rhombohedral B, graphite and Cl₂ molecules.", "No moments survive from a start with parallel spins.", "The band gap is indirect, from the zone-boundary point k = (0.5, 0, 0) to Γ. The least direct gap lies at the zone-boundary point k = (0.5, 0, 0). Here k is in the reciprocal axes of the conventional cell."]}, "run_times": {"relaxation_and_ground_state": ["The learned potential PET-MAD, first guess at the structure, which DFT may not use (52 atoms): 31 s on 4 vCPUs (Intel Xeon).", "r²SCAN+rVV10 single point, 2 runs (52 atoms, 20 k-points, spin-polarised): 20 to 22 s each on 16 vCPUs (AMD EPYC).", "r²SCAN+rVV10 relaxation, 3 runs (52 atoms): from 28 s (90 k-points, 2 steps) to 49 s (20 k-points, 12 steps) on 16 vCPUs (AMD EPYC), summing to 2.0 min.", "r²SCAN+rVV10 single point with band energies, 3 runs (52 atoms, 20 k-points): from 17 s (bands at 11 k-points) to 35 s (bands at 69 k-points) on 16 vCPUs (AMD EPYC), summing to 72 s.", "Together these used 64 vCPU-minutes."]}}